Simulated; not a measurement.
{"formula": "Li3SbO4", "space_group": "P2/c", "property": "point defect", "of": {"defect": "W on Sb's site"}, "method": {"name": "DD-RSH-CAM supercell at one k-point, with the atoms held where r²SCAN left them after a search in PBEsol, and corrected for its size", "program": "Our DFT code for the hybrid's energies, with VASP 6.6.1 for the search and the defect's orbitals, our DFT code for the band gap and the permittivities, and pydefect 0.10.1 for the correction", "known_error": "Seventeen donors' levels were 0.19 eV from measured ones on average, but the six deeper than 0.1 eV were 0.4 off and the worst 1.7. Those checks against measurement, and any on this hybrid's levels in the notes, took its energies from VASP, and weren't repeated with our DFT code's, which are used here."}, "notes": ["Charges from +1 to −1 were calculated, in a supercell of 96 atoms whose images lie 9.9 Å apart. There, at one mean-value k-point, away from Γ, VASP relaxed eleven defect structures with PBEsol, and then, with r²SCAN, the best at each charge that the defect held. A relaxation stops, often at its first step in the second functional, once it is predicted to gain under 4 meV more in the first or 8 meV in the second, and that gain is counted. One that runs out of steps may have up to 50 meV left. The size correction (after Kumagai and Oba) uses a static permittivity of 11.6 to 14.1 by axis.", "Where W has a partly filled d or f shell, its levels are less sure, since its structures and spins come from semilocal functionals, and a hybrid too can misplace such a shell.", "Each charge's spin was chosen at a k-point that splits degenerate levels, and in PBEsol unless another came close there, so a higher one may be the true one. Only the nearest neighbours are listed, so longer bonds may be left out.", "Spin–orbit coupling is left out, though it is strong in the 5d shell of W, so any level or spin that involves that shell is less sure.", "The remaining notes are on the crystal's structure and ground state.", "The gap in r²SCAN is typically 20 to 30% too narrow, by our tests."], "caution": "Some of these results are doubtful; see the notes after them.", "values": {"host_band_gap_eV": 7.06, "stable_charges": [1, 0, -1], "transition_levels": [{"charges": "+1/0", "above_valence_band_eV": 5.05, "below_conduction_band_eV": 2.02}, {"charges": "0/-1", "above_valence_band_eV": 6.58, "below_conduction_band_eV": 0.48}]}, "structure": {"cell": {"a": 5.113, "b": 6.079, "c": 5.113, "beta": 108.54}, "sites": [["Li", "2e", 0, 0.0709, 0.25], ["Li", "2e", 0, 0.6469, 0.25], ["Li", "2f", 0.5, 0.8891, 0.25], ["Sb", "2f", 0.5, 0.3555, 0.25], ["O", "4g", 0.255, 0.1386, 0.0227], ["O", "4g", 0.2762, 0.3977, 0.5061]], "relaxed_in": "r²SCAN", "starting_structure": "a measured one from the Crystallography Open Database"}, "ground_state": {"method": "r²SCAN", "program": "our DFT code", "energy_above_hull_meV_per_atom": 0, "magnetic_order": "none"}, "notes_on_the_results": {"notes": ["VASP then ran DD-RSH-CAM on three of the defect's structures and on the perfect cell, with the atoms held. Those are the states that were stable in r²SCAN or might become so, with any other spin that lay lowest in PBEsol but that neither of the two could hold, and the hybrid hasn't tested any other charge. The valence-band top is the perfect cell's highest level, moved by r²SCAN's step from its k-point to the true top, and the gap of 7.1 eV is DD-RSH-CAM's by our DFT code. These values leave out spin–orbit coupling, which hardly changes the ground state's gap. DD-RSH-CAM's share of exact exchange falls from 100% at short range to 30% at long range, which is the inverse of the crystal's electronic permittivity, and is half way between at 0.3 Å. Our DFT code then ran each of VASP's DD-RSH-CAM supercells again, with its own PAW files, starting from VASP's spins, and sought no other spin. The hybrid's energies and forces, the potentials for its size corrections and the perfect cell's levels are all our DFT code's. VASP's runs give only the shapes and heights of the defect's orbitals, which decide whether a state counts, and the atoms' shares of the spin.", "As the Fermi level rises through the gap, the defect's charge goes from +1 to 0, then −1. (+1/0) lies 5.05 eV above the valence-band top and 2.02 eV below the conduction-band bottom. (0/−1) lies 6.58 eV above the valence-band top and 0.48 eV below the conduction-band bottom.", "Counting from the valence-band top, the study from r²SCAN's energies, in HSE06's gap of 5.1 eV, has (+1/0) at 3.94 eV; (0/−1) at 4.60 eV. That puts (+1/0) 1.21 eV and (0/−1) 0.55 eV below HSE06's conduction-band bottom. That study's figures are by VASP.", "At a charge of +1, it has 6 O at 1.82 to 2.09 Å, where Sb had 6 O at 1.93 to 2.05 Å. At a charge of 0, with one unpaired electron and 78% of the atoms' spin on one W, it has 6 O at 1.83 to 2.09 Å, where Sb had 6 O at 1.93 to 2.05 Å. At a charge of −1, it has 6 O at 1.83 to 2.15 Å, where Sb had 6 O at 1.93 to 2.05 Å.", "At a charge of −1, DD-RSH-CAM leaves a force of 1.3 eV/Å, net of any in the perfect cell, on an atom, so that state might gain up to some tenths of an eV by relaxing.", "In the study in r²SCAN, the last electron at a charge of −1 is bound hardly more deeply, if at all, than one that traps itself in the perfect crystal, which gains 0.50 eV with its self-interaction avoided. So it may belong or pass to the host, and that charge may not be stable. In our tests on nine oxides of Zn, Cd or main-group metals, DD-RSH-CAM's gap was always wider than the measured one, by 0.7 eV on average. So this gap may be too wide, and levels may lie nearer one edge or both than is given."]}, "run_times": {"this_property": ["Our DFT code, r²SCAN DFPT permittivity and Born charges with their ground state (16 atoms, 60 k-points, further k-points of its own for the field's response): 11 s on 16 vCPUs (AMD EPYC).", "Our DFT code, RPA@r²SCAN dielectric matrix at one q-point with its ground state (16 atoms, 4 k-points, 628 empty bands, 150 eV screening cutoff): 11 s on 16 vCPUs (AMD EPYC).", "Our DFT code, DD-RSH-CAM single point (16 atoms, 45 k-points): 21 s on 16 vCPUs (AMD EPYC).", "Our DFT code, DD-RSH-CAM's screened stand-in single point with band energies (16 atoms, 45 k-points, bands at 2 k-points): 94 s on 16 vCPUs (Intel Xeon).", "Our DFT code, r²SCAN single point (16 atoms, 60 k-points): 8 s on 4 vCPUs (Intel Xeon 6975P-C).", "Our DFT code, HSE06 single point with band energies (16 atoms, 45 k-points, bands at 2 k-points): 59 s on 16 vCPUs (Intel Xeon).", "Our DFT code, r²SCAN single point with band energies (16 atoms, 126 k-points, bands at 4 k-points): 13 s on 4 vCPUs (Intel Xeon 6975P-C).", "Our DFT code, r²SCAN DFPT Γ-point phonons, permittivity and Born charges with their ground state (16 atoms, 60 k-points, further k-points of its own for the field's response): 26 s on 16 vCPUs (AMD EPYC).", "pydefect, finite-size charge corrections, 14 runs: 2 to 3 s each on 4 vCPUs, summing to 36 s.", "Our DFT code, DD-RSH-CAM single point of a supercell, 4 runs (96 atoms, 1 k-point): from 4.3 min to 10 min (spin-polarised) on 4 vCPUs (Intel Xeon), summing to 24 min.", "Its runs, timed or not, include those on the perfect crystal, and the semilocal search for the defect's structures."]}}